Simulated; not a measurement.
{"formula": "Mg3MoO6", "space_group": "R3", "property": "Seebeck coefficient against doping and temperature", "of": {"carriers": "holes"}, "method": {"name": "Boltzmann equation at a constant relaxation time, on HSE06's bands with spin–orbit coupling, as our own script fitted them to its levels and r²SCAN's", "program": "Our DFT code and BoltzTraP2 26.3.1", "known_error": "In our only tests with gaps over 1 eV in r²SCAN, on three oxides and TiCoSb, whose gaps reach 2.2 eV, it fell short of all 14 measured coefficients, typically by a third."}, "notes": ["BoltzTraP2 interpolated the bands from 229 k-points that symmetry leaves distinct, and misses further points near the edges by about 1 meV.", "Each mass is that of one parabolic band with as many holes and the same conductivity or Seebeck coefficient.", "The values without an axis are for grains of all orientations side by side.", "While one sign of carrier conducts, the coefficient depends on how the relaxation time changes with energy, and not on its length. The second set of values has scattering in proportion to the density of states, which in doped crystals missed measurements by more, nearly always falling short, and sometimes had the wrong sign.", "Doping only moves the Fermi level in the static crystal's bands, which is crude at 10²¹ per cm³. Phonon drag and polarons are left out, and whether the crystal can be so doped or so heated isn't calculated.", "The remaining notes are on the crystal's structure and ground state.", "The gap in r²SCAN is typically 20 to 30% too narrow, by our tests."], "caution": "Some of these results are doubtful; see the notes after them.", "structure": {"cell": {"a": 5.125, "c": 13.8}, "sites": [["Mg", "3a", 0, 0, 0], ["Mg", "3a", 0, 0, 0.2163], ["Mg", "3a", 0, 0, 0.505], ["Mo", "3a", 0, 0, 0.7085], ["O", "9b", 0.034, 0.3337, 0.7737], ["O", "9b", 0.0453, 0.6736, 0.2799]], "relaxed_in": "r²SCAN", "starting_structure": "a calculated one from the Alexandria database"}, "values": {"net_doping_per_cm3": [1e+18, 1e+19, 1e+20, 1e+21], "seebeck_coefficient_microvolt_per_K": {"300 K": [680, 483, 294, 144], "600 K": [806, 608, 411, 224], "900 K": [856, 658, 460, 265]}, "seebeck_coefficient_with_scattering_by_density_of_states_microvolt_per_K": {"300 K": [561, 364, 179, 63], "600 K": [701, 503, 308, 133], "900 K": [776, 577, 380, 191]}, "seebeck_coefficient_by_axis_microvolt_per_K": {"a": {"300 K": [680, 483, 294, 144], "600 K": [806, 608, 411, 223], "900 K": [854, 656, 458, 262]}, "c": {"300 K": [680, 483, 294, 144], "600 K": [810, 612, 415, 229], "900 K": [874, 676, 478, 284]}}, "conductivity_over_relaxation_time_1e18_per_ohm_m_s": {"300 K": [0.0092, 0.091, 0.88, 7.3], "600 K": [0.0062, 0.062, 0.61, 5.6], "900 K": [0.0045, 0.045, 0.45, 4.3]}, "conductivity_over_relaxation_time_by_axis_1e18_per_ohm_m_s": {"a": {"300 K": [0.012, 0.12, 1.2, 9.8], "600 K": [0.0083, 0.083, 0.82, 7.5], "900 K": [0.006, 0.06, 0.6, 5.7]}, "c": {"300 K": [0.003, 0.03, 0.29, 2.4], "600 K": [0.0021, 0.021, 0.2, 1.9], "900 K": [0.0016, 0.016, 0.16, 1.5]}}, "fermi_level_below_the_valence_band_top_eV": {"300 K": [-0.13, -0.07, -0.01, 0.07], "600 K": [-0.35, -0.23, -0.11, 0.02], "900 K": [-0.59, -0.41, -0.23, -0.05]}, "conductivity_mass_in_electron_masses": {"300 K": [3.1, 3.1, 3.2, 3.9], "600 K": [4.5, 4.6, 4.6, 5.0], "900 K": [6.2, 6.2, 6.3, 6.6]}, "seebeck_mass_in_electron_masses": {"300 K": [4.3, 4.3, 4.5, 5.7], "600 K": [5.6, 5.6, 5.7, 5.9], "900 K": [5.5, 5.5, 5.5, 5.5]}, "highest_power_factor_over_relaxation_time_1e10_W_per_m_K2_s": {"300 K": 15, "600 K": 28, "900 K": 30}, "doping_at_that_power_factor_per_cm3": {"300 K": 1e+21, "600 K": 1e+21, "900 K": 1e+21}, "seebeck_coefficient_at_that_power_factor_microvolt_per_K": {"300 K": 144, "600 K": 224, "900 K": 265}, "gap_of_these_bands_eV": 3.83}, "ground_state": {"method": "r²SCAN", "program": "our DFT code", "energy_above_hull_meV_per_atom": 44, "magnetic_order": "none"}, "repeats": [{"of": "Boltzmann transport at a constant relaxation time", "report": ["VASP repeated HSE06, without spin–orbit coupling and on a coarser k-mesh, at 49 of the fit's k-points, chiefly those near the carriers' band edges. Its levels near the edges there differ from our DFT code's by up to 2 meV, and the fit was made again with those differences added. What the finer mesh and the coupling do to the bands is still our DFT code's, and is unchecked. The interpolation, the sums and what is assumed of the scattering are the same for both codes.", "The bands then have a gap of 3.82 eV.", "At the same dopings, the Seebeck coefficients in μV/K are 681, 484, 295 and 144 at 300 K; 807, 609, 412 and 224 at 600 K; 857, 658, 460 and 265 at 900 K.", "The doped conductivities over the relaxation time, in 10¹⁸/(Ω m s), are 0.0091, 0.091, 0.87 and 7.3 at 300 K; 0.0061, 0.061, 0.61 and 5.6 at 600 K; 0.0045, 0.045, 0.45 and 4.2 at 900 K."], "run_times": {"this_calculation": ["Our DFT code, HSE06 single point with band energies, 9 runs (10 atoms, 3×3×3 k-mesh): from 10 s (bands at 5 k-points) to 14 s (bands at 6 k-points) on 16 vCPUs (AMD EPYC), summing to 1.8 min.", "BoltzTraP2, band interpolation and Boltzmann transport (10 atoms, 20 bands, 229 irreducible k-points): 15 s on 4 vCPUs (AMD EPYC).", "BoltzTraP2, band interpolation and search for valleys (10 atoms, 20 bands, 229 irreducible k-points): 4 s on 4 vCPUs (AMD EPYC)."]}}], "notes_on_the_results": {"notes": ["The bands are r²SCAN's, corrected by a fit to HSE06's own levels at 49 k-points. Near the edges the fit misses a point that is left out of it by about 3 meV, on average.", "The bands have a gap of 3.83 eV, against a gap of 2.80 eV in r²SCAN with spin–orbit coupling.", "Within 0.3 eV of their top, the valence bands have maxima at a point near k = (0, 0, 0.68) (2 valleys, in one spin–orbit branch), at a point near k = (0, 0, 0.68) (2 valleys, in one spin–orbit branch, 0.03 eV lower), at Γ (one valley, in one spin–orbit branch, 0.07 eV lower) and at the zone-boundary point k = (0, 0, 1.5) (one valley, 0.13 eV lower). Here k is in the reciprocal axes of the conventional cell. Valleys with a barrier of under 15 meV between them count as one. Where the coupling parts the spins, a valley that is named for a point may lie beside it.", "The highest power factor is sought among the dopings of 10¹⁷ to 10²¹ per cm³ that give the coefficient the carriers' own sign, and leave the Fermi level within 0.5 eV of the gap. At 300, 600 and 900 K it is still rising at one of those limits."]}, "run_times": {"this_property": ["Our DFT code, r²SCAN+SOC single point with band energies, 4 runs (10 atoms, 98 k-points): from 7 s (bands at 10 k-points) to 41 s (bands at 74 k-points) on 16 vCPUs (Intel Xeon), summing to 78 s.", "Our DFT code, HSE06+SOC single point with band energies, 2 runs (10 atoms, 50 k-points, light settings): 64 s (bands at 17 k-points) and 76 s (bands at 22 k-points) on 16 vCPUs (AMD EPYC).", "BoltzTraP2, band interpolation and Boltzmann transport (10 atoms, 20 bands, 229 irreducible k-points): 15 s on 4 vCPUs (Intel Xeon).", "BoltzTraP2, band interpolation and search for valleys (10 atoms, 20 bands, 229 irreducible k-points): 3 s on 4 vCPUs (Intel Xeon)."]}}